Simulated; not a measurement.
{"formula": "Ni2SiO4", "space_group": "Fd-3m", "property": "pair of antisites", "of": {"defect": "Ni and Si on each other's sites", "charge": 0}, "method": {"name": "r²SCAN+U (U = 2.4 eV on Ni) supercell, relaxed in a fixed cell", "program": "dft", "known_error": "It wasn't checked against measurement; in seven tests a larger cell changed it by up to 0.34 eV, and may change it by more where the two atoms aren't neighbours or leave their sites."}, "notes": ["Two nearby atoms of unlike elements, from among Ni and Si, were exchanged in an antiferromagnetic supercell of 112 atoms that repeats every 11.4 Å, and all atoms were relaxed in the fixed cell.", "Only the neutral defect was calculated, though in a crystal with a gap a charged one may cost less.", "The remaining notes are on the crystal's structure and ground state.", "The measured crystal that matches it was made under high pressure, and may be only metastable at normal pressure.", "In our tests on oxides of divalent Mn or Ni, the gap in r²SCAN with a U was mostly too narrow, by up to 1.8 eV.", "r²SCAN+U can choose the wrong magnetic order, or give one to a crystal that really has none."], "caution": "Some of these results are doubtful; see the notes after them.", "structure": {"origin_choice": 2, "cell": {"a": 8.057}, "sites": [["Ni", "16c", 0, 0, 0], ["Si", "8b", 0.375, 0.375, 0.375], ["O", "32e", 0.2563, 0.2563, 0.2563]], "relaxed_in": "r²SCAN+U (U = 2.4 eV on Ni)", "starting_structure": "a measured one from the Crystallography Open Database"}, "values": {"energy_to_exchange_two_nearby_atoms_eV": 3.62}, "ground_state": {"method": "r²SCAN+U", "program": "dft", "energy_above_hull_meV_per_atom": 0, "magnetic_order": "antiferromagnetic"}, "notes_on_the_results": {"notes": ["The cheapest pair is Ni–Si (3.34 Å), whose exchange takes 3.62 eV.", "The mean distance to the atoms that were nearest to each site goes from 2.07 to 1.83 Å with Si on Ni's site (6 O, which end at 1.67 to 1.88 Å) and from 1.66 to 1.96 Å with Ni on Si's site (4 O, which end at 1.91 to 2.11 Å). The distances that shorten by 0.4 Å or more, to under 3.6 Å, are 2 O–O from 2.99 to 2.51 Å and 1 O–O from 4.13 to 3.50 Å.", "The exchanged atoms' moments: Ni +1.6 μB, against +1.7 on its own site. Each is counted in a sphere whose size follows the atom's shortest bond, so part of a change can come from that. The crystal's gap in r²SCAN+U is 3.68 eV, and the swap leaves 7.0 electrons in it, about 0.6 eV above the valence band (from 0.4 to 0.9 eV in this cell). Further filled levels lie up to about 0.2 eV above the valence band.", "With a U, electrons can settle in several states. Those beside the swap weren't fully searched, and no start moved an electron between atoms, so a lower state may have been missed.", "A learned potential (PET-OMat) gave DFT its first guesses, and found no other low minimum by pushing the atoms around this pair, leaving aside any in which it goes back. Also relaxed: another Ni–Si (3.34 Å), 0.03 eV higher."]}, "run_times": {"this_property": ["The learned potential PET-OMat, relaxations of a supercell with an antisite pair (112 atoms, 2 defect positions): 1.9 min on 16 vCPUs (AMD EPYC).", "r²SCAN+U relaxation in a fixed cell, 3 runs (112 atoms, 2×2×2 k-mesh, spin-polarised, 5 steps): 93 s to 1.7 min each on 16 vCPUs (AMD EPYC), summing to 4.9 min.", "r²SCAN+U single point, 4 runs (112 atoms, spin-polarised): from 67 s (2×2×2 k-mesh) to 2.2 min (16 k-points) on 16 vCPUs (AMD EPYC), summing to 6.2 min.", "r²SCAN+U single point, 2 runs (28 atoms, spin-polarised): 13 s (32 k-points) and 30 s (64 k-points) on 4 vCPUs (Intel Xeon 6975P-C).", "Together these used 3.5 vCPU-hours.", "Its runs, timed or not, include those on the perfect crystal."]}}